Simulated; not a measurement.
{"formula": "Ba2TbNbO6", "space_group": "I4/m", "property": "effective masses", "method": {"name": "r²SCAN without spin–orbit coupling or phonons, as the bare bands' conductivity masses, averaged over each edge's carriers at 300 K", "program": "Our DFT code and BoltzTraP2 26.3.1", "known_error": "We have no test with 4f electrons in the core, and in our tests against HSE06 with spin–orbit coupling, r²SCAN's mean masses were 8% off for the electrons of 12 semiconductors and 13% off for the holes of nine, which were mostly too light."}, "notes": ["A carrier's mass is the harmonic mean over directions.", "The distance to the next band is the least at one k-point, among the states within 0.1 eV of the edge.", "Real 4f levels, which are left out, can lie within the gap, and then take the place of a band edge.", "Coordinates of k are in the reciprocal axes of the conventional cell.", "The remaining notes are on the crystal's structure and ground state.", "Tb is calculated as trivalent, with its 4f electrons held in the core, so their moment and levels are left out. Its PAW file is pslibrary's, regenerated with an added f projector that was set by agreement with VASP.", "The gap in r²SCAN is usually too narrow, but the 4f levels that are left out, above all Pr's and Tb's, can really lie inside a wide gap, and make the real one narrower still."], "values": {"electron_mass_mₑ": 0.79, "electron_masses_by_direction_mₑ": {"in the ab plane": 1.0, "along c": 0.53}, "electron_density_of_states_mass_mₑ": 3.6, "effective_density_of_conduction_states_at_300_K_per_cm3": 1.7e+20, "conduction_bottom_at": "zone-boundary point k = (0.5, 0.5, 0)", "distance_to_the_next_conduction_band_eV": 0.0, "hole_mass_mₑ": 2.9, "hole_masses_by_direction_mₑ": {"in the ab plane": 3.1, "along c": 2.5}, "hole_density_of_states_mass_mₑ": 10, "effective_density_of_valence_states_at_300_K_per_cm3": 8e+20, "valence_top_at": "zone-boundary point k = (0, 0, 1)", "distance_to_the_next_valence_band_eV": 0.0}, "structure": {"cell": {"a": 5.975, "c": 8.518}, "sites": [["Ba", "4d", 0, 0.5, 0.25], ["Tb", "2a", 0, 0, 0], ["Nb", "2b", 0, 0, 0.5], ["O", "4e", 0, 0, 0.2651], ["O", "8h", 0.2343, 0.2967, 0]], "relaxed_in": "r²SCAN", "starting_structure": "a measured one from the Crystallography Open Database"}, "ground_state": {"method": "r²SCAN", "program": "our DFT code", "energy_above_hull_meV_per_atom": 0, "magnetic_order_without_4f_moments": "none"}, "run_times": {"this_property": ["Our DFT code, r²SCAN single point with band energies, 3 runs (10 atoms, 4×4×4 k-mesh): from 7 s (bands at 52 k-points) to 8 s (bands at 72 k-points) on 4 vCPUs (AMD EPYC), summing to 22 s.", "Our DFT code, r²SCAN single point with band energies, 4 runs (10 atoms, 4×4×4 k-mesh): from 8 s (bands at 255 k-points) to 12 s (bands at 320 k-points) on 16 vCPUs (AMD EPYC), summing to 42 s.", "BoltzTraP2, band interpolation and Boltzmann transport (10 atoms, 9 bands, 628 irreducible k-points): 35 s on 4 vCPUs (AMD EPYC).", "Together these used 15 vCPU-minutes."]}}